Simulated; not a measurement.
{"formula": "LaCF", "space_group": "C2/m", "property": "surface energy and work function", "of": {"face": "(1 0 0)", "terminations": ["La, with F at 0.22 Å beneath it as cut", "C, with C at 1.00 Å beneath it as cut"]}, "method": {"name": "r²SCAN on a slab", "program": "dft", "known_error": "In our r²SCAN tests, work functions were 0.2 eV too low on average and up to 0.7 (37 faces of 16 crystals), and five elements' mean surface energies within 21% of measurement; compounds' are untested."}, "notes": ["The surface stress is rough: in our test on one face of a metal, it went from 0.8 to 1.9 N/m with the mesh and the thickness.", "The cut breaks 17.9 La–C (2.48 to 2.84 Å) and 7.2 La–F (2.77 Å) bonds per nm², for the two new faces together.", "The slab's two sides differ, so its energy and stress are their means, and any pair of numbers is in the order of the terminations.", "The slab is bare and stoichiometric. A learned potential (PET-OMat) chose its cut and starting positions, from which r²SCAN relaxed it, with its middle held. A reconstruction may have been missed, and no other thickness was tried."], "values": {"mean_surface_energy_J_per_m2": 1.16, "work_function_eV": [2.95, 4.78], "mean_tensile_surface_stress_averaged_over_directions_N_per_m": -0.2, "outer_atoms_move_out_from_slab_middle_A": [{"La": -0.2}, {"C": -0.26}]}, "structure": {"cell": {"a": 7.171, "b": 4.001, "c": 6.983, "beta": 96.69}, "sites": [["La", "4i", 0.1508, 0, 0.2327], ["C", "4i", 0.4299, 0, 0.0545], ["F", "4i", 0.1823, 0, 0.6037]], "relaxed_in": "r²SCAN", "starting_structure": "a calculated one from the Open Quantum Materials Database", "slab": {"atoms": 24, "thickness_A": 14.2, "surface_cell": {"a": 4.0, "b": 6.98, "gamma": 90.0}}}, "ground_state": {"method": "r²SCAN", "program": "dft", "energy_above_hull_meV_per_atom": 0, "magnetic_order": "none"}, "notes_on_the_results": {"notes": ["Another cut of this face gives 1.24 J/m², as the mean of its two sides.", "Another cut of this face gives 1.16 J/m²."]}, "run_times": {"this_property": ["The learned potential PET-OMat, first guess at the structure, which DFT may not use (6 atoms): 9 s on 4 vCPUs (AMD EPYC).", "The learned potential PET-OMat, screening and relaxations of candidate slabs, 3 runs (at most 112 atoms): from 35 s (1 face) to 96 s (13 faces) on 16 vCPUs (Intel Xeon), summing to 2.9 min.", "r²SCAN relaxation in a fixed cell, 5 runs (cell with vacuum): from 21 s (12 atoms, 81 k-points, 4 steps) to 2.2 min (24 atoms, 54 k-points, 8 steps) on 16 vCPUs, summing to 6.3 min.", "r²SCAN single point, 9 runs: from 10 s (6 atoms, 1,960 k-points) to 66 s (36 atoms, 64 k-points, cell with vacuum) on 16 vCPUs, summing to 5.7 min.", "Together these used 4.0 vCPU-hours.", "These runs were for 5 cuts of its faces together."]}}